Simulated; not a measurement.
{"formula": "Na3Tl3PuI8", "space_group": "R-3m", "property": "magnetic ground state among collinear orders", "method": {"name": "r²SCAN+U (U = 1 eV on Pu)", "program": "dft", "known_error": "Our tests don't give its error for the magnetic order of a compound of Np or Pu, and it can choose the wrong order, or give one to a crystal that really has none."}, "notes": ["The moments are spins alone, and a site's is that within a sphere whose radius is about 0.4 of its atom's shortest bond.", "The values with spin–orbit coupling rest on a further run, with no atom moved and the spins started along c. All the others leave it out. A small change in an actinide's spin doesn't show that the coupling matters little.", "The moments on plutonium are the spins alone, without the orbital moment, which opposes the spin and is usually as large or larger. The real moments on plutonium, and their order, may be quite different, or they may vanish. With five 5f electrons plutonium's real moment is about 1 μB at most, and with six it is zero, so a larger spin here doesn't mean a larger real moment.", "The ground state's two gaps alone don't show whether spin–orbit coupling has inverted the bands.", "With spin–orbit coupling a gap in r²SCAN+U is usually too narrow, unless the bands are inverted, so it needn't be nearer the real one than the gap without."], "caution": "Some of these results are doubtful; see the notes after them.", "values": {"magnetic_order": "ferromagnetic", "kind_of_order_is_decided_in_this_method": false, "net_moment_μB_per_formula_unit": 6.0, "magnetisation_T": 0.11, "site_moments_μB": {"Pu": 5.68}, "with_spin_orbit": {"sizes_of_spin_moments_μB": {"Pu": 5.5}, "net_spin_moment_μB_per_formula_unit": 5.85}, "without_it_on_the_same_k_points": {"sizes_of_spin_moments_μB": {"Pu": 5.68}, "net_spin_moment_μB_per_formula_unit": 6.0}, "list_of_orders": [{"order": "spins opposed in none of the Pu–Pu pairs at 9.39 Å and all at 9.74 Å", "energy_meV_per_magnetic_atom": -0.1}, {"order": "parallel spins", "energy_meV_per_magnetic_atom": 0}, {"order": "spins opposed in 2/3 of the Pu–Pu pairs at 9.39 Å and 2/3 at 9.74 Å", "energy_meV_per_magnetic_atom": 0.2}, {"order": "spins opposed in 2/3 of the Pu–Pu pairs at 9.39 Å and 1/3 at 9.74 Å", "energy_meV_per_magnetic_atom": 0.2}]}, "structure": {"cell": {"a": 9.388, "c": 24.274}, "sites": [["Na", "9d", 0.5, 0, 0.5], ["Tl", "9e", 0.5, 0, 0], ["Pu", "3b", 0, 0, 0.5], ["I", "6c", 0, 0, 0.2407], ["I", "18h", 0.167, 0.833, 0.5746]], "relaxed_in": "r²SCAN+U (U = 1 eV on Pu)", "starting_structure": "a calculated one from the Alexandria database"}, "ground_state": {"method": "r²SCAN+U", "program": "dft", "energy_above_hull_meV_per_atom": 18}, "notes_on_the_results": {"notes": ["By their coarse meshes of k-points, the list's energies can be several meV off.", "The magnetic order is undecided, since the lowest states are too close to rank with confidence. One of them has opposed spins and no net moment, and the values are for another. The spins lie 9.4 Å or more apart and hardly couple, so they would be paramagnetic at all but the lowest temperatures.", "No state is clearly lower than this one, of those found from four collinear starts. The list's distances and energies, per Pu, are from rougher runs with fewer k-points, on the structure relaxed from parallel spins. With the full k-points, and relaxed only where that promised a gain, the best other state lies 0.1 meV per Pu lower. That is so slight that parallel spins are shown by convention.", "The electrons with a U may settle in several states, and this is the lowest that a search found in this cell."]}}